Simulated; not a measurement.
{"formula": "Sr2SnGeSe4", "space_group": "P2/m", "property": "band gap under pressure", "method": {"name": "r²SCAN+rVV10, from cells of slightly less and more volume with the shape and atoms relaxed, at 0 K", "program": "dft", "known_error": "In our tests of r²SCAN on nine mostly stiff crystals without moments, the gap's dE/d ln V was on average 1.0 eV from the measured one and its dE/dP 7 meV per GPa, though a soft crystal's error per GPa can be many times that."}, "notes": ["The slopes leave out spin–orbit coupling, which can change them.", "The remaining notes are on the crystal's structure and ground state.", "The gap in r²SCAN+rVV10 is typically 20 to 30% too narrow, by our tests."], "caution": "Some of these results are doubtful; see the notes after them.", "values": {"gap_slope_with_pressure_meV_per_GPa": -18.6, "gap_slope_with_log_volume_eV": 0.97, "least_direct_gap_slope_with_log_volume_eV": 0.97, "hydrostatic_bulk_modulus_GPa": 52.1}, "structure": {"cell": {"a": 7.417, "b": 4.279, "c": 7.427, "beta": 109.4}, "sites": [["Sr", "1a", 0, 0, 0], ["Sr", "1e", 0.5, 0.5, 0], ["Sn", "1f", 0, 0.5, 0.5], ["Ge", "1g", 0.5, 0, 0.5], ["Se", "2m", 0.2542, 0, 0.7387], ["Se", "2n", 0.2633, 0.5, 0.267]], "relaxed_in": "r²SCAN+rVV10", "starting_structure": "a calculated one from the Alexandria database"}, "ground_state": {"method": "r²SCAN+rVV10", "program": "dft", "energy_above_hull_meV_per_atom": 126, "band_gap_eV": 1.23, "band_gap_with_spin_orbit_eV": 1.2, "magnetic_order": "none"}, "notes_on_the_results": {"notes": ["With 2% less and more volume (steps of 0.02 in ln V), and the shape and atoms relaxed, the pressure changes by +1.09 and −1.00 GPa, which is a bulk modulus of 52.1 GPa. Each 1% of volume changes a by 0.35%, b by 0.36% and c by 0.30%, and the angles too.", "The r²SCAN+rVV10 gap changes by −21 meV when squeezed and by +18 meV when stretched, so dE/d ln V is 0.97 eV and dE/dP is −18.6 meV per GPa.", "The gap stays direct, so the least direct gap has nearly the same slope.", "A slope of under 1 eV in the volume is within the method's error, so even its sign is unsure."]}, "run_times": {"this_property": ["r²SCAN+rVV10 relaxation in a fixed cell, 7 runs (8 atoms, 168 k-points): from 8 s (1 step) to 12 s (2 steps) on 16 vCPUs, summing to 70 s.", "r²SCAN+rVV10 single point with band energies, 3 runs (8 atoms, 48 k-points): from 11 s (bands at 48 k-points) to 12 s (bands at 56 k-points) on 4 vCPUs (AMD EPYC), summing to 34 s.", "Together these used 21 vCPU-minutes."]}}